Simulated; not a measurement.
{"formula": "BaMo2O4(PO4)2", "space_group": "P2_1/c", "property": "band gap", "method": {"name": "HSE06, without phonons or spin–orbit coupling, but for the values that name the coupling", "program": "dft"}, "notes": ["HSE06's band edges were sought on its k-mesh, at points where the ground state's bands lie at or near their edges, and where its own levels pointed to a narrower gap. So a place that symmetry doesn't fix is usually taken from those bands, and is only rough.", "Coordinates of k are in the reciprocal axes of the conventional cell."], "values": {"band_gap_eV": 4.49, "gap_type": "indirect", "valence_top_at": "zone-boundary point k = (0, 0.5, 0)", "conduction_bottom_at": "near k = (0.37, 0.29, −0.28)", "least_direct_gap_eV": 4.55, "least_direct_gap_at": "near k = (0.26, 0.23, −0.39)", "band_gap_with_spin_orbit_eV": 4.49}, "structure": {"cell": {"a": 6.396, "b": 7.174, "c": 10.045, "beta": 95.04}, "sites": [["Ba", "2a", 0, 0, 0], ["Mo", "4e", 0.273, 0.0324, 0.6745], ["P", "4e", 0.2356, 0.0554, 0.344], ["O", "4e", 0.0437, 0.5745, 0.8156], ["O", "4e", 0.2197, 0.1644, 0.4731], ["O", "4e", 0.231, 0.6808, 0.1016], ["O", "4e", 0.2499, 0.1784, 0.2203], ["O", "4e", 0.3155, 0.5226, 0.3394], ["O", "4e", 0.4335, 0.5709, 0.857]], "relaxed_in": "r²SCAN", "starting_structure": "a measured one from the Crystallography Open Database"}, "ground_state": {"method": "r²SCAN", "program": "dft", "energy_above_hull_meV_per_atom": 0, "band_gap_eV": 3.28, "magnetic_order": "none"}, "notes_on_the_results": {"notes": ["Spin–orbit coupling doesn't change the gap in r²SCAN on this structure, and so is taken not to change HSE06's."], "on_the_method": {"known_error": "In our tests on 35 oxides of early transition metals to which it gave over 4 eV, HSE06's gap was always wider than the measured one, mostly an edge of absorption, by 1.0 eV on average."}}, "run_times": {"this_property": ["HSE06 single point with band energies (34 atoms, 12 k-points, bands at 2 k-points): 36 s on 16 vCPUs (AMD EPYC).", "r²SCAN+SOC single point with band energies (34 atoms, 24 k-points, with a search for the band edges over many further k-points): 24 s on 16 vCPUs (AMD EPYC).", "Together these used 16 vCPU-minutes.", "Of these, the runs added for a study of the band edges with spin–orbit coupling (methods run: r²SCAN+SOC) used 6.4 vCPU-minutes.", "A calculation may also rest on runs that weren't added for it."]}}